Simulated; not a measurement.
{"film": "amorphous In–Zn oxide (In:Zn = 1:3)", "defect": "an oxygen vacancy", "method": "Plane-wave PAW DFT in VASP 6.6.1, with the potentials In_d, Ga_d_GW, Zn, O and H, at 450 eV, in a periodic amorphous cell of about 72 metal atoms, made self-consistent at the one k-point (¼, ¼, ¼). Each run begins with a rough one in PBEsol, which in a charged cell gives a BRMIX warning, as it starts from neutral atoms. Every run is a single point at a structure that r²SCAN relaxed in our DFT code, in a cell that a learned potential had quenched. A defect's structure is a minimum from a search about one site. It needn't be the lowest there, nor its charge the stable one. The cell has one defect for about 100 O, and a uniform background cancels any charge. Its O are matched to the perfect film's by the least movement, which also names any vacant site, and a distance from the defect is from the nearest of that site and its H. r²SCAN and LAK are meta-GGAs, and HSE06 is a screened hybrid. A quadrupole coupling, as NMR sees it, is C_Q = eQV_zz/h, where V_zz is the largest principal value in size of the electric field gradient at the nucleus, with the atoms at rest and no spin. η is that tensor's asymmetry, from 0 to 1, and near 1 the sign of C_Q means little. Q is 2.85783 for ²H, −25.58 for ¹⁷O, 772 for ¹¹⁵In, 107 for ⁷¹Ga and 122 for ⁶⁷Zn, in mb (Pyykkö, Mol. Phys. 116, 1328, 2018), the last good to 8%. The cores are frozen, so their polarisation is left out. The atoms described are any H, any hydroxyl's O, the nearest metal to any H on metal and, where electrons are trapped, the nearby metal or pair of metals whose spheres gain most s electrons in r²SCAN. Beside an H, those must also match the metals that hold the electrons in our DFT code. If that leaves no O or no metal, the most changed one is added, which is that within 4 Å whose 1s level the defect moves most, up or down. In, Ga and Zn count as bonded to O within 2.65, 2.35 and 2.5 Å, and to H within 2.45, 2.2 and 2.25, and H to O within 1.3.", "film's_making": "The film is modelled by 7 cubic, periodic and stoichiometric cells of 153 atoms, with no surface and no hydrogen of their own. A learned potential cooled each from a melt, at 30 K/ps from 1,900 to 700 K, at no pressure. Most compositions were cooled more slowly, but those like this one then tend to crystallise. 3 more of this film's cells were dropped for beginning to crystallise. r²SCAN relaxed the cells to zero pressure, though a cube keeps a shear stress of about 1 GPa, and aged them: it put a vacancy (neutral, and +2) or a proton at each O, or a hydride beside each metal atom, relaxed, undid that and relaxed again, and kept any form that was over 0.04 eV lower with no O–O or metal–metal bond. A wider search can still find lower ones. A sputtered or ALD film isn't made so, and its structure may differ.", "known_errors": "Against PySCF's r²SCAN with all electrons in 11 small molecules, the gradients at In, Ga and Zn were on average 10 to 12% too small with the usual potentials, and 2 to 4% with semicore ones, which free the next s and p shells. With either they were about 4% too small at O, and 3% too large at H. In four cells of amorphous InGaZnO₄, semicore potentials raised In's by 10%, Ga's by 9% and Zn's by 4%. No value here is corrected for that. In five defects' cells with the usual potentials, a cutoff of 600 eV or four k-points moved an element's in r²SCAN by under 1% on average. No larger cell was tried, and no second code has repeated a film.", "lab_check": "Against seven measured couplings of Zn, Ga and O in crystalline oxides and hydroxides, r²SCAN's median miss was 20%, which misses our bar of 15%, LAK's 20% and HSE06's 18%. r²SCAN's were 20 to 26% too small at three Ga, 43% at the one Zn, and up to 17% too large at three O. With semicore potentials, which we tried afterwards, its median miss was 18%. We found none at In or H, or in a film.", "series": "Quadrupole couplings: oxygen vacancies in amorphous In–Zn oxide (In:Zn = 1:3)", "cell": {"name": "cell 4, site 120", "atoms_with_no_defect": "In18 Zn54 O81", "side_Å": 12.36, "film's_density_g/cm³": 6.03}, "charge": "0", "metals_about_the_vacant_site_in_the_perfect_film": "In2Zn2", "atoms_within_4_Å_of_the_defect_or_described_below,_by_their_numbers_in_this_cell,_xyz_in_Å": "the vacant site: 0.00 0.00 0.00; In 6: -0.57 -0.32 -1.62; Zn 71: -0.75 2.21 -0.25; In 0: 2.41 -0.41 -0.43; Zn 30: 0.52 0.67 2.49; O 76: 1.53 -0.04 -2.30; O 151: 2.30 0.49 1.48; O 75: 0.08 2.36 1.54; O 136: -2.55 -1.34 0.87; O 94: -0.78 -2.52 -1.48; Zn 38: -1.16 -2.04 2.07; Zn 22: 1.20 1.96 -2.26; O 112: -2.77 -0.43 -1.65; Zn 65: -3.23 0.43 0.26; O 74: -0.10 -0.96 3.18; O 118: 2.24 -2.46 -0.04; O 140: -0.83 1.80 -2.71; Zn 56: 2.05 2.50 1.21; O 114: 2.43 2.38 -0.68; Zn 67: 0.52 -3.48 -0.41; O 86: -2.72 2.23 -0.54; In 3: -2.82 -2.44 -0.92; O 142: -0.45 -3.66 1.24; O 85: -0.65 -1.01 -3.77", "about_this_form": ["In r²SCAN this form's highest filled level lies over the conduction edge or within 0.3 eV of it, so in a larger cell the band may take its electrons.", "The film doesn't go back once this defect is undone, so its changes include a lasting rearrangement.", "In 0 gains under 0.2 e of Bader charge in our DFT code's r²SCAN, or a tenth of the two trapped electrons, so it isn't counted as sharing them."], "nuclei": [{"nucleus": "¹⁷O of atom 86", "is": "the most changed O within 4 Å", "neighbours_(and_how_many_O_each_metal_has)": "Zn at 1.99 Å (4 O), Zn at 2.04 Å (5 O), Zn at 2.05 Å (5 O), In at 2.14 Å (5 O)", "from_the_defect_Å": 3.56, "in_the_perfect_film": "Zn at 1.91 Å (3 O), Zn at 2.06 Å (5 O), Zn at 2.13 Å (5 O), In at 2.16 Å (5 O)", "moved_from_there_Å": 0.12, "in_the_perfect_film_in_r²SCAN": {"C_Q_MHz": -3.01, "η": 0.8}, "C_Q_MHz": {"r²SCAN": 1.91, "LAK": 1.83, "HSE06": 2.01}, "η": {"r²SCAN": 0.54, "LAK": 0.51, "HSE06": 0.51}}, {"nucleus": "¹¹⁵In of atom 6", "is": "a metal with a share of the trapped electrons", "neighbours": "O at 2.20, 2.21, 2.23, 2.26 and 2.39 Å; nearest metal Zn at 2.88 Å", "from_the_defect_Å": 1.75, "in_the_perfect_film": "O at 2.12, 2.13, 2.17, 2.18, 2.22 and 2.26 Å; nearest metal Zn at 3.10 Å", "moved_from_there_Å": 0.41, "s_electrons_gained_in_r²SCAN": 0.12, "in_the_perfect_film_in_r²SCAN": {"C_Q_MHz": 162, "η": 0.52}, "C_Q_MHz": {"r²SCAN": 183, "LAK": 189, "HSE06": 199}, "η": {"r²SCAN": 0.67, "LAK": 0.74, "HSE06": 0.72}}, {"nucleus": "¹¹⁵In of atom 0", "is": "a metal that gains s electrons but holds little of the trapped ones", "neighbours": "O at 2.10, 2.10, 2.11 and 2.11 Å; nearest metal Zn at 2.95 Å", "from_the_defect_Å": 2.48, "in_the_perfect_film": "O at 2.08, 2.14, 2.16, 2.17, 2.30 and 2.41 Å; nearest metal Zn at 3.11 Å", "moved_from_there_Å": 0.31, "s_electrons_gained_in_r²SCAN": 0.06, "in_the_perfect_film_in_r²SCAN": {"C_Q_MHz": 112, "η": 0.35}, "C_Q_MHz": {"r²SCAN": 157, "LAK": 153, "HSE06": 161}, "η": {"r²SCAN": 0.81, "LAK": 0.84, "HSE06": 0.85}}], "other_atoms_within_4_Å": {"columns": "the atom (and its neighbours), its distance from the defect in Å, C_Q in MHz in the perfect film in r²SCAN, the same here in r²SCAN, LAK and HSE06, and η here in r²SCAN", "rows": ["Zn 71 (4 O, was 3 O) 2.35 48.0 20.1 20.6 20.7 0.91", "Zn 30 (4 O) 2.63 18.2 -25.7 -25.9 -27.3 0.40", "O 76 (In3Zn) 2.76 3.19 2.09 2.07 2.35 0.76", "O 151 (In2Zn2) 2.78 3.14 3.64 3.45 -3.79 0.99", "O 75 (InZn3) 2.82 2.91 1.86 1.80 1.95 0.77", "O 136 (InZn3) 3.01 2.74 2.64 2.49 2.78 0.71", "O 94 (In2Zn2) 3.02 -1.78 1.80 1.75 1.82 0.57", "Zn 38 (4 O) 3.13 11.7 22.5 22.9 23.2 0.79", "Zn 22 (4 O) 3.23 18.7 23.1 23.5 23.3 0.56", "O 112 (In3Zn) 3.25 4.00 -3.26 -3.08 -3.56 0.92", "Zn 65 (5 O) 3.27 21.0 23.9 24.3 23.9 0.13", "O 74 (Zn3, was Zn4) 3.32 4.00 4.27 3.92 4.47 0.35", "O 118 (InZn3) 3.32 -0.57 -1.89 -1.69 -2.07 0.66", "O 140 (In3Zn2, was In3Zn) 3.35 2.50 4.64 4.33 4.88 0.29", "Zn 56 (4 O) 3.45 -31.5 -17.1 17.5 -17.8 0.99", "O 114 (Zn4, was InZn3) 3.47 -1.36 -2.15 -2.04 -2.20 0.51", "Zn 67 (4 O) 3.55 9.2 6.6 6.6 6.8 0.99", "In 3 (5 O) 3.84 216 230 227 243 0.71", "O 142 (Zn4) 3.89 2.95 1.91 1.75 2.04 0.90", "O 85 (In2Zn2) 3.96 -2.03 -2.24 -2.13 -2.34 0.32"]}, "run_times": ["r²SCAN ground state, with core levels and field gradients, in VASP, 2 runs (152 to 153 atoms): 417 to 480 s each on 16 vCPUs (AMD EPYC, Intel Xeon).", "LAK ground state, with core levels and field gradients, in VASP (152 atoms): 838 s on 16 vCPUs (Intel Xeon).", "HSE06 ground state, with core levels and field gradients, in VASP (152 atoms): 2,770 s on 16 vCPUs (Intel Xeon)."]}